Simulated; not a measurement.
{"step": "Al(C2H5)3Cl* + Cu* → Al(C2H5)2Cl* + Cu(C2H5)*", "face": "θ-CuAl₂(101)", "about": "Part of a network of reactions for the thermal atomic layer deposition of CuAl2 on itself. The slab was cut from the crystal at rev-vdW-DF2's lattice (a = 6.044, c = 4.870 Å), and is 6.3 Å thick, with its lowest 42% of atoms held and Al and Cu outermost. In rev-vdW-DF2 its surface energy is 20% above that of the lowest face that was tried, (001), at chemical potentials midway between those of the film's equilibria with its two neighbouring solids. In rev-vdW-DF2's tests of this slab with Cl, CO and an adatom, a finer k-mesh than the energies' moved an energy of adsorption by up to 0.03 eV (2.5%), a wider cell (where the site was the same) by 0.01 eV (1.1%), and more held layers by 0.11 eV (10.4%), where the percentages are of those energies' mean size. By rev-vdW-DF2's static energies this ending would take up more Al even at the film's Al-poor limit, so a lone fragment here binds to a face that would probably be partly covered. The film is taken to be this form of the crystal, though it may grow in another, or be amorphous.", "method": "Plane-wave PAW DFT in our DFT code. rev-vdW-DF2 made the structures and vibrations, from starts that learned potentials proposed, and r²SCAN+rVV10, optB88-vdW and RPBE are single points on those structures. optB88-vdW is close kin to rev-vdW-DF2, so their agreement shows little, and RPBE has no dispersion, so it binds large fragments too weakly. A star marks what is adsorbed. Each fragment is alone in its cell on a clean face, where a film that grows is crowded and rough. Energies are electronic, with no zero-point energy unless they say so. The slab is Al48Cu24, with its lowest 30 atoms held, in a cell of 1.41 nm² by 27.5 Å, with a dipole correction. Its k-mesh is 2×2 shifted for structures and 3×3 shifted for energies, which are extrapolated from a Gaussian smearing of 0.2 eV. Each energy had a search for lower electronic states. rev-vdW-DF2's also tested for a magnet, and the other methods have spin only where it found one. Wavenumbers are with the slab held still, so by the reduced mass the stretch of a bond to one of its atoms is too low, by up to about half where that atom is much the lighter. Reactants and products are each at their lowest found, and apart, from runs that aren't among those timed here. Atoms count as bonded within 1.22 times the sum of their covalent radii plus 0.1 Å, and hollows of different stacking aren't told apart.", "search": "The learned potential PET-MAD began 36 scans and 80 guesses with the bonds half made, and refined the lowest, which it also tried at 24 other places. Another learned potential climbed from 32 copies of the lowest tops. DFT tried 1 of the lowest paths, and a lower one may exist. Moves between sites and conformers are taken to be faster than the step. One calculator jumped between all these structures, which is the likely cause of any warning on its trajectory's energy.", "known_errors": ["Against 15 barriers of small molecules on Ru, Rh, Ir and NiAl, derived from measurements (three are those of functionals that match molecular beams, one of them RPBE), the mean absolute error was 0.41 eV (46% of the mean size) in rev-vdW-DF2, 0.50 (55%) in r²SCAN+rVV10, 0.35 (39%) in optB88-vdW and 0.16 (18%) in RPBE. On average rev-vdW-DF2 put the 7 from the gas 0.56 eV (77%) too low, the 5 splittings on the surface 0.29 eV (31%) too low and the 3 recombinations 0.28 eV (22%) too high. In rev-vdW-DF2, 29 differences between them of over 0.2 eV (0.87 on average) were 58% off, and 86% had the right sign. So rev-vdW-DF2 missed our pass mark (0.2 eV and 25%, with differences under 50% off and 85% right in sign). RPBE met it. Trends between faces are barely tested. No measured case had a halogen, a precursor or a large ligand, or was on Mo or a silicide.", "In all 26 whole reactions that were checked against tabulated enthalpies (of metal halides, carbonyls and RuO₄), all four methods put the way from the gaseous precursor to the film too far uphill, by a mean 1.6 to 1.9 eV a molecule (47% to 57% of the mean size). Their spread doesn't show this error, and how it's shared among the steps is unknown.", "A random 162 steps were searched again on PET-MAD alone, about three times as hard and from another seed. In rev-vdW-DF2 its top was over 0.1 eV lower (about 14% of a typical barrier) in 24, and that much higher in 11. Only 10 of the lower ones were converged saddles that lead to the products, and those were at most 0.5 eV lower.", "As a test of the program alone, VASP made r²SCAN+rVV10 single points on the same structures for 1099 steps of smaller fragments without spin. Its barriers differed from our DFT code's by a mean 0.004 eV (0.6% of their mean size), and by at most 0.03."], "outcome": "On the lowest proposed path DFT couldn't converge this step's saddle, so the barrier is only an estimate, which may be too high or too low. The top is no stationary point: DFT relaxed it with its reacting coordinates held where PET-MAD's path was highest, and with springs on any other bond within the adsorbate that was about to part. ", "reaction_energy_eV": {"rev-vdW-DF2": -0.54, "r²SCAN+rVV10": -0.81, "optB88-vdW": -0.45, "RPBE": -0.36, "range": "0.45 eV, 83% of their mean size (0.36 eV without RPBE)", "signs": "agree"}, "in_rev-vdW-DF2": {"apart": {"Al(C2H5)3Cl*": "Cl to 1 Al", "Cu*": "Cu to 5 Al and 1 Cu", "Al(C2H5)2Cl*": "Al to 1 Al and 1 Cu; Cl to 1 Al", "Cu(C2H5)*": "Cu to 5 Al and 1 Cu; C to 1 Al"}, "at_the_top": {"bonds_to_the_slab_Å": {"Al1–Al(s)": [2.89], "Cl23–Al(s)": [2.31], "Cu24–Al(s)": [2.51, 2.54, 2.58, 2.63, 2.91], "Cu24–Cu(s)": [2.52]}, "own_bonds_Å": {"Al1–C2": 2.0, "C2–C5": 1.53, "Al1–C9": 1.98, "C9–C12": 1.54, "C16–C19": 1.53, "Al1–Cl23": 2.53, "Al1–Cu24": 2.52, "C16–Cu24": 2.05}, "bader_charge_e": -1.58, "bader_charges_e": {"Al1": 2.11, "C2": -0.64, "C5": 0.03, "C9": -0.64, "C12": 0.03, "C16": -0.32, "C19": 0.02, "Cl23": -0.88, "Cu24": -0.97}, "work_function_eV": {"clean": 4.6, "with_it": 4.53}, "d_band_centre_of_the_bonded_atoms_when_clean_eV": -3.3, "largest_move_of_a_slab_atom_Å": 0.29, "wavenumbers_cm-1": "97i 26 50 54 60 65 81 92 103 118 126 131 137 147 162 174 184 212 224 232 246 247 287 307 427 503 572 610 622 626 870 894 905 936 937 946 981 988 998 1151 1168 1169 1171 1211 1216 1352 1358 1363 1391 1400 1422 1426 1427 1437 1443 1447 1457 2792 2845 2880 2883 2885 2921 2921 2927 2941 2947 2954 2976 2984 2992 2997", "structure_Å": "Al1 0.00 0.00 2.70; C2 -1.60 0.99 3.37; H3 -1.77 0.60 4.39; H4 -2.48 0.66 2.78; C5 -1.55 2.52 3.41; H6 -1.42 2.94 2.39; H7 -2.48 2.95 3.81; H8 -0.71 2.89 4.02; C9 1.35 -0.84 3.88; H10 2.11 -0.06 4.05; H11 1.89 -1.66 3.36; C12 0.80 -1.32 5.23; H13 0.05 -2.12 5.11; H14 1.59 -1.72 5.88; H15 0.31 -0.50 5.78; C16 -1.35 -2.18 2.29; H17 -1.42 -1.52 3.17; H18 -2.43 -2.47 2.23; C19 -0.54 -3.43 2.66; H20 -0.82 -3.81 3.65; H21 -0.72 -4.25 1.94; H22 0.54 -3.24 2.66; Cl23 1.44 1.92 1.90; Cu24 -0.73 -1.19 0.60; Al(s) 0.37 1.08 0.04; Al(s) -0.45 -1.02 -1.92; Al(s) 0.59 -3.42 -0.71; Al(s) -2.42 0.44 -0.58; Cu(s) 1.62 -1.14 -0.28; Al(s) -2.63 -2.69 -0.07"}}, "run_times": ["a search for a fragment's poses with the learned potential PET-MAD (95 atoms): 753 s on 16 vCPUs (AMD EPYC).", "a search for a step's saddles with the learned potential PET-MAD (96 atoms): 5,260 s on 16 vCPUs (Intel Xeon).", "rev-vdW-DF2 search for a saddle and its ends in our DFT code, with the learned potential PET-MAD choosing the steps, 2 runs (96 atoms): 1,732 to 2,473 s each on 16 vCPUs (Intel Xeon).", "rev-vdW-DF2 relaxation of a slab in our DFT code (72 atoms): 53 s on 16 vCPUs (Intel Xeon).", "rev-vdW-DF2 single point on a slab in our DFT code, with a search for lower electronic states, 3 runs (72 to 96 atoms): 17 to 622 s each on 16 vCPUs (AMD EPYC, Intel Xeon).", "r²SCAN+rVV10 single point on a slab in our DFT code, with a search for lower electronic states, 2 runs (72 to 96 atoms): 175 to 266 s each on 16 vCPUs (AMD EPYC, Intel Xeon).", "optB88-vdW single point on a slab in our DFT code, with a search for lower electronic states, 2 runs (72 to 96 atoms): 40 to 71 s each on 16 vCPUs (AMD EPYC).", "RPBE single point on a slab in our DFT code, with a search for lower electronic states, 2 runs (72 to 96 atoms): 37 to 47 s each on 16 vCPUs (AMD EPYC).", "searches for saddles and their ends with a learned potential, and not DFT (96 atoms): 42 s on one shared H100.", "rev-vdW-DF2 force constants of an adsorbate by finite differences in our DFT code, 4 runs (96 atoms): 487 to 1,478 s each on 16 vCPUs (AMD EPYC, Intel Xeon)."]}